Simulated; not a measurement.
{"formula": "Bi2OSCl2", "space_group": "Pmc2_1", "property": "relaxed structure and formation energy", "method": {"name": "r²SCAN+rVV10", "program": "dft", "known_error": "On layered crystals in our tests, it missed measured formation enthalpies by 0.08 eV per atom and volumes by 1.9% on average. Its competing phases and elements may have used any of our builds. Put on one zero, their energies agreed within 0.13 meV per atom in nine of ten, but about one magnetic run in fifty ended in another state."}, "notes": ["The values with spin–orbit coupling rest on a further run, with no atom moved. All the others leave it out. In our tests on four compounds of Pb, formation energies lay 0.12 eV per atom below measured enthalpies on average without the coupling, and 0.03 below with it.", "The hull is built from a list of measured and predicted phases of these elements, in the same method. Most of those were relaxed by a learned potential and then loosely by DFT, which in a few left the potential's cell as it was.", "Without spin–orbit coupling, which lowers free atoms of Tl, Pb, Bi and Po, the cohesive energy is too high.", "A label such as Bi1 counts that element's sites, in the structure's order.", "Our list of phases has no other structure of this formula, so none was compared.", "Without spin–orbit coupling, the gap in r²SCAN+rVV10 of a compound of Pb, Bi or Po can be far wider than the real one, as it is in PbTe and Bi₂Te₃.", "With spin–orbit coupling a gap in r²SCAN+rVV10 is usually too narrow, so it needn't be nearer the real one than the gap without."], "caution": "Some of these results are doubtful; see the notes after them.", "values": {"formation_energy_eV_per_atom": -1.09, "energy_above_hull_meV_per_atom": 77, "cohesive_energy_eV_per_atom": 3.36, "band_gap_eV": 2.71, "gap_is_direct": false, "least_direct_gap_eV": 2.75, "density_g_per_cm3": 6.7, "volume_Å3_per_atom": 22.17, "magnetic_order": "none", "formation_energy_with_spin_orbit_eV_per_atom": -0.958, "band_gap_with_spin_orbit_eV": 2.21, "least_direct_gap_with_spin_orbit_eV": 2.25, "dimensions_of_bonding": 2, "is_polar": true, "nearest_neighbours_Å": {"Bi–O": 2.18, "Bi–S": 2.64, "Bi–Cl": 2.82}, "neighbours": {"Bi1": "2 O at 2.18 and 3.02 Å, 4 S (2 at 2.70 and 2 at 3.40 Å) and 2 Cl at 2.83 Å", "Bi2": "2 O at 2.37 Å (113° apart), 1 S at 2.64 Å and 3 Cl (2 at 2.82 and 1 at 2.91 Å)", "O": "4 Bi (1 at 2.18, 2 at 2.37 and 1 at 3.02 Å)", "S": "5 Bi (1 at 2.64, 2 at 2.70 and 2 at 3.40 Å)", "Cl1": "2 Bi at 2.82 Å (89° apart)", "Cl2": "3 Bi (2 at 2.83 and 1 at 2.91 Å)"}, "shortest_distances_of_other_pairs_Å": {"Bi–Bi": 3.87}, "lowest_mixture_of_other_formulas": [{"formula": "BiOCl", "space_group": "P4/nmm", "share_of_atoms": 0.5, "formation_energy_eV_per_atom": -1.504, "structure_is_from": "the Materials Project"}, {"formula": "BiSCl", "space_group": "Pnma", "share_of_atoms": 0.5, "formation_energy_eV_per_atom": -0.831, "structure_is_from": "the Materials Project"}], "energy_above_that_mixture_meV_per_atom": 77}, "structure": {"cell": {"a": 3.954, "b": 9.155, "c": 7.349}, "sites": [["Bi", "2a", 0, 0.1052, 0], ["Bi", "2b", 0.5, 0.2872, 0.392], ["O", "2a", 0, 0.1748, 0.2839], ["S", "2b", 0.5, 0.0688, 0.6268], ["Cl", "2a", 0, 0.39, 0.6348], ["Cl", "2b", 0.5, 0.3266, 0.9994]], "relaxed_in": "r²SCAN+rVV10", "before_relaxation": {"source": "a calculated one from the Alexandria database", "space_group": "Pmc2_1", "cell": {"a": 3.955, "b": 10.504, "c": 7.651}, "sites": [["Bi", "2a", 0, 0.082, 0], ["Bi", "2b", 0.5, 0.2497, 0.3718], ["O", "2a", 0, 0.14, 0.2786], ["S", "2b", 0.5, 0.0716, 0.6228], ["Cl", "2a", 0, 0.381, 0.559], ["Cl", "2b", 0.5, 0.285, 0.9941]]}}, "notes_on_the_results": {"notes": ["DFT reaches this structure both by itself and after a learned potential has taken the relaxation's first steps. No distortion of lower symmetry was looked for, except any that an order of spins or orbitals brings, so the crystal may be unstable against one.", "The crystal's relaxation moved far from the starting structure.", "Through its 2 O, 4 S and 2 Cl, Bi1 shares faces with 4 Bi, edges with 4 Bi, and corners with 6 Bi. Through its 2 O, 1 S and 3 Cl, Bi2 shares edges with 6 Bi, and corners with 2 Bi (Bi–S–Bi 117°).", "The strongest bonds, judged by their lengths, form layers, and the shortest contact between those is Cl–Cl at 3.41 Å.", "The formation energy is relative to rhombohedral Bi, O₂ molecules, orthorhombic S₈ and Cl₂ molecules.", "No moments survive from a start with parallel spins.", "The band gap is indirect, from the zone-boundary point k = (0.5, 0.5, 0) to a point near k = (0, 0.5, 0.41). The least direct gap lies at a point near k = (0, 0.5, 0.34). Here k is in the reciprocal axes of the conventional cell."]}, "run_times": {"relaxation_and_ground_state": ["The learned potential PET-MAD, first guess at the structure, which DFT may not use (12 atoms): 19 s on 4 vCPUs (AMD EPYC).", "r²SCAN+rVV10 single point, 3 runs (12 atoms): from 17 s (45 k-points) to 37 s (36 k-points, spin-polarised) on 4 vCPUs (Intel Xeon), summing to 77 s.", "r²SCAN+rVV10 relaxation, 2 runs (12 atoms): 29 s (24 k-points, 7 steps) and 38 s (36 k-points, 9 steps) on 4 vCPUs (Intel Xeon).", "r²SCAN+rVV10 relaxation, 2 runs (12 atoms, 2 steps): 7 s (45 k-points) and 8 s (144 k-points) on 16 vCPUs (Intel Xeon).", "r²SCAN+rVV10 single point with band energies (12 atoms, 40 k-points, bands at 66 k-points): 14 s on 16 vCPUs (Intel Xeon).", "r²SCAN+rVV10 single point with band energies, 2 runs (12 atoms, 40 k-points): 31 s (bands at 36 k-points) and 42 s (bands at 34 k-points) on 4 vCPUs (Intel Xeon).", "r²SCAN+rVV10+SOC single point with band energies, 2 runs (12 atoms, 45 k-points): 21 s (bands at 14 k-points) and 21 s (with a search for the band edges over many further k-points) on 16 vCPUs (Intel Xeon).", "Together these used 35 vCPU-minutes."]}}